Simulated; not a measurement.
{"formula": "ScMgCo4B4", "space_group": "P4/mmm", "property": "electric field gradients and quadrupole couplings", "method": {"name": "r²SCAN", "program": "dft", "known_error": "In our tests on 74 crystals, 83 quadrupole couplings of various elements lay typically 10% from the measured ones, and within 25% four times in five, though small ones can be far off."}, "notes": ["The gradients are for atoms at rest. Vzz is the tensor's principal value of largest size. A coupling is the size of eQVzz/h, for the isotope's tabulated quadrupole moment Q (Stone, IAEA, INDC(NDS)-0833, 2021). A site's number counts its element's sites in the structure's order.", "The remaining notes are on the crystal's structure and ground state.", "r²SCAN puts the magnetic metals Cr, Fe and Co too low in energy beside many of their compounds, so one that has been made can seem unstable, most of all where that element is among its competing phases."], "caution": "Some of these results are doubtful; see the notes after them.", "structure": {"cell": {"a": 3.456, "c": 8.264}, "sites": [["Sc", "1a", 0, 0, 0], ["Mg", "1d", 0.5, 0.5, 0.5], ["Co", "4i", 0, 0.5, 0.2539], ["B", "2g", 0, 0, 0.3806], ["B", "2h", 0.5, 0.5, 0.1251]], "relaxed_in": "r²SCAN", "starting_structure": "a calculated one, made by putting other elements into a structure from the Materials Project or the Crystallography Open Database and relaxing it with the learned potential PET-OMat"}, "values": {"sites": {"Sc": {"Vzz_1e21_V_per_m2": -4.45, "asymmetry": 0.0, "isotope": "45Sc", "quadrupole_coupling_size_MHz": 23.7, "highest_NQR_line_MHz": 5.07}, "Mg": {"Vzz_1e21_V_per_m2": -1.92, "asymmetry": 0.0, "isotope": "25Mg", "quadrupole_coupling_size_MHz": 9.23, "highest_NQR_line_MHz": 2.77}, "Co": {"Vzz_1e21_V_per_m2": 3.1, "asymmetry": 0.08, "isotope": "59Co", "quadrupole_coupling_size_MHz": 31.4, "highest_NQR_line_MHz": 6.73}, "B1": {"Vzz_1e21_V_per_m2": 0.23, "asymmetry": 0.0, "Vzz_axis": "along c (towards a neighbouring B)", "isotope": "11B", "quadrupole_coupling_size_MHz": 0.224, "highest_NQR_line_MHz": 0.112}, "B2": {"Vzz_1e21_V_per_m2": 0.45, "asymmetry": 0.0, "Vzz_axis": "along c (towards a neighbouring B)", "isotope": "11B", "quadrupole_coupling_size_MHz": 0.44, "highest_NQR_line_MHz": 0.22}}}, "ground_state": {"method": "r²SCAN", "program": "dft", "energy_above_hull_meV_per_atom": 21, "magnetic_order": "none"}, "notes_on_the_results": {"notes": ["By Löwdin's projections, B1's p orbital along the axis of Vzz holds 0.92 electrons, and the two across it 0.99 each on average; B2's p orbital along the axis of Vzz holds 0.89 electrons, and the two across it 0.95 each on average. These counts move charge from anions to cations, so they compare only between sites with like neighbours, and to about 0.03 electron. In our tests an imbalance of under 0.2 electron followed the gradient poorly.", "At Sc, Mg and Co, a coarser mesh of k-points may change the gradient by up to a quarter, or by 0.04 × 10²¹ V/m² where it is small."]}, "run_times": {"this_property": ["r²SCAN single point with electric field gradients (10 atoms, 4,046 k-points): 12 s on 16 vCPUs (AMD EPYC).", "r²SCAN single point with electric field gradients (10 atoms, 1,960 k-points): 23 s on 4 vCPUs (AMD EPYC).", "r²SCAN single point (10 atoms, 864 k-points): 12 s on 4 vCPUs (AMD EPYC).", "Together these used 5.5 vCPU-minutes."]}}